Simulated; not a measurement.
{"formula": "C14H12Co3N2O12", "space_group": "P-1", "property": "band gap", "method": {"name": "HSE06, without phonons or spin–orbit coupling", "program": "dft", "known_error": "In our tests on 44 magnetic insulators of 3d metals, HSE06 missed the measured gap, mostly an edge of absorption, by 0.7 eV on average, and was usually too wide."}, "notes": ["The least direct gap is taken within one spin.", "Excitations within a partly filled d shell can absorb light far below this gap.", "Coordinates of k are in the reciprocal axes of the conventional cell.", "The remaining notes are on the crystal's structure and ground state.", "r²SCAN+rVV10 can choose the wrong magnetic order, or give one to a crystal that really has none."], "caution": "The crystal's structure or ground state is in some doubt; see the notes after the results.", "values": {"band_gap_eV": 3.5, "gap_type": "between opposite spins", "valence_top_at": "zone-boundary point k = (0.5, 0.5, 0)", "conduction_bottom_at": "zone-boundary point k = (0, 0.5, 0)", "least_direct_gap_eV": 3.56, "least_direct_gap_at": "zone-boundary point k = (0.5, 0.5, 0)"}, "structure": {"cell": {"a": 6.525, "b": 6.689, "c": 9.831, "alpha": 76.8, "beta": 72.05, "gamma": 77.14}, "sites": [["N", "2i", 0.2012, 0.6897, 0.643], ["H", "2i", 0.045, 0.3135, 0.4457], ["H", "2i", 0.2456, 0.6763, 0.9573], ["H", "2i", 0.2584, 0.1523, 0.1644], ["H", "2i", 0.3324, 0.3125, 0.0313], ["H", "2i", 0.2983, 0.2017, 0.5399], ["H", "2i", 0.4695, 0.6985, 0.7104], ["Co", "1a", 0, 0, 0], ["Co", "2i", 0.0381, 0.5267, 0.8409], ["C", "2i", 0.1199, 0.7169, 0.5293], ["C", "2i", 0.1382, 0.781, 0.2665], ["C", "2i", 0.2389, 0.7694, 0.3862], ["C", "2i", 0.3903, 0.1839, 0.7904], ["C", "2i", 0.4064, 0.7221, 0.6171], ["C", "2i", 0.4543, 0.7982, 0.3593], ["C", "2i", 0.4648, 0.2219, 0.5221], ["O", "2i", 0.0179, 0.649, 0.2857], ["O", "2i", 0.0893, 0.6873, 0.9762], ["O", "2i", 0.1782, 0.9232, 0.1569], ["O", "2i", 0.2791, 0.2989, 0.138], ["O", "2i", 0.2952, 0.0299, 0.8393], ["O", "2i", 0.3587, 0.342, 0.8497]], "relaxed_in": "r²SCAN+rVV10", "starting_structure": "a measured one from the Crystallography Open Database"}, "ground_state": {"method": "r²SCAN+rVV10", "program": "dft", "energy_above_hull_meV_per_atom": 161, "band_gap_eV": 1.39, "magnetic_order": "ferrimagnetic", "kind_of_order_is_decided_in_this_method": false}, "notes_on_the_results": {"notes": ["The valence top is in the majority spin, and the conduction bottom in the other.", "The remaining notes are on the crystal's structure and ground state.", "The magnetic order is undecided, since the lowest states are too close to rank with confidence."]}, "run_times": {"this_property": ["HSE06 single point with band energies (43 atoms, 18 k-points, bands at 6 k-points, spin-polarised): 2.2 min on 16 vCPUs (AMD EPYC)."]}}